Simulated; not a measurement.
{"formula": "WSe2", "space_group": "P6_3/mmc", "property": "point defect", "of": {"defect": "interstitial Cr"}, "method": {"name": "r²SCAN+rVV10 supercell at one k-point, searched from several starting structures in PBEsol, corrected for its size, and set against HSE06's band edges, with the energies of the states that are stable or nearly so from a larger supercell of 114 atoms", "program": "VASP 6.6.1, with our DFT code for the band edges and the permittivity, and pydefect 0.10.1 for the correction", "known_error": "Twenty-nine levels of Ti to Cu, nearly all in tetrahedral semiconductors, were 0.2 eV from measured ones on average, but both in gaps of over 3.5 eV were 0.8 too high; formation energies were 0.5 eV off for Schottky and Frenkel pairs, nearly all in halides, and a like calculation of neutral oxygen vacancies was 0.8 eV off; those tests had no larger supercell."}, "notes": ["Charges from +4 to −4 were calculated, in a supercell of 54 atoms whose images lie 9.9 Å apart. There, at one mean-value k-point, away from Γ, VASP relaxed 46 defect structures with PBEsol, and then, with r²SCAN+rVV10, the best at each charge that the defect held. A relaxation stops, often at its first step in the second functional, once it is predicted to gain under 4 meV more in the first or 8 meV in the second, and that gain is counted. One that runs out of steps may have up to 50 meV left. The size correction (after Kumagai and Oba) uses a static permittivity of 6.4 to 14.6 by axis.", "The remaining notes are on the crystal's structure and ground state.", "The gap in r²SCAN+rVV10 is typically 20 to 30% too narrow, by our tests."], "caution": "Some of these results are doubtful; see the notes after them.", "values": {"host_band_gap_eV": 1.5, "stable_charges": [2, 1, 0], "further_charges_may_be_stable": true, "transition_levels": [{"charges": "+2/+1", "above_valence_band_eV": 0.02, "below_conduction_band_eV": 1.48}, {"charges": "+1/0", "above_valence_band_eV": null, "below_conduction_band_eV": null}], "formation_energy_with_fermi_level_at_valence_band_top_eV": {"+2": 1.88, "+1": 1.9, "0": null}, "formation_energy_with_fermi_level_in_mid_gap_eV": 2.65, "growth_for_these_energies": {"favours_the_defect": "most", "chemical_potentials_from_elements_at_0_K_eV": {"Cr": -0.7}, "in_equilibrium_with": ["elemental W", "solid Cr₂Se₃ from the Materials Project"]}, "unpaired_electrons": {"+2": 4, "+1": 5}}, "structure": {"cell": {"a": 3.3, "c": 13.149}, "sites": [["W", "2c", "1/3", "2/3", 0.25], ["Se", "4f", "1/3", "2/3", 0.6233]], "relaxed_in": "r²SCAN+rVV10", "starting_structure": "a measured one from the Crystallography Open Database"}, "ground_state": {"method": "r²SCAN+rVV10", "program": "our DFT code", "energy_above_hull_meV_per_atom": 0, "magnetic_order": "none"}, "notes_on_the_results": {"notes": ["Aligned by the mean electrostatic potential, HSE06's valence-band top lies 0.18 eV below r²SCAN+rVV10's, and its conduction-band bottom 0.20 eV above r²SCAN+rVV10's, whose gap is 1.12 eV with the supercell's settings. These values leave out spin–orbit coupling, which narrows the ground state's gap by 0.08 eV. Unless it is said below, a deep level stays put while those edges move, so its depth changes by that edge's shift.", "With r²SCAN+rVV10, VASP also relaxed the states that are stable or nearly so in a larger supercell, of 114 atoms whose images lie 14.4 Å apart, and corrected them likewise. That changed their energies by +0.23 eV at +2 and +0.05 eV at +1. The results include those changes, while the structures and any other state's energy are the first cell's. Counting from the valence-band top, the first cell alone gave (+2/+1) at 0.21 eV; (+1/0) not settled. A still larger cell might move (+2/+1) by up to as much again, either way.", "The level (+1/0) isn't given: a further electron may well be held like the one before it, but this method can't show how deeply. It isn't known whether the defect can turn negative.", "At a charge of +2, with four unpaired electrons and 91% of the atoms' spin on one Cr, it has 6 Se at 2.53 to 2.59 Å. At a charge of +1, with five unpaired electrons and 85% of the atoms' spin on one Cr, it has 6 Se at 2.58 Å.", "From its element at 0 K, whatever else that would form, it costs 0.70 eV less.", "Where Cr has a partly filled d or f shell, its levels are less sure, since r²SCAN misplaces such a shell. At a charge of 0 a state with four unpaired electrons lay lowest in PBEsol, but had some of its charge in a band. So the one that was kept, with two unpaired electrons, may be an excited state, and that charge more stable than it seems. That near the valence-band top, and at so high a charge, (+2/+1) may not lie in the gap at all, given the error of the correction for the cell's size.", "These further numbers aren't settled. By r²SCAN+rVV10's own states, at +4, +2, +1, 0, −1, −2, −3 and −4, (+1/0) lies 0.97 eV inside the conduction band.", "These numbers aren't settled, and are only for information. With the Fermi level at the valence-band top, the formation energy came out at 3.35 eV or less at a charge of 0. A bound isn't a run's energy, but that of the next charge with a weakly bound carrier added.", "With the Fermi level at the valence-band top, the formation energy is 5.19 eV at a charge of −1, 8.09 eV at −2 and 11.27 eV at −4. By these runs those charges are never stable, and in a larger cell the defect may not keep them.", "The level (+2/+1) lies inside r²SCAN's own valence band, and would leave the gap if it moved with that edge to HSE06's. Only its likeliest places were calculated, so a lower one may have been missed. Only the nearest neighbours are listed, so longer bonds may be left out.", "The functionals r²SCAN+rVV10, HSE06 and DD-RSH-CAM agree that this defect can turn positive (a donor level), and that it is stable at a charge of +2, +1 and 0. A level counts here however deep it is, and needn't dope the crystal. Further charges may be stable in each. The one level that can be compared is (+2/+1): r²SCAN+rVV10, HSE06 and DD-RSH-CAM put it 1%, 5% and 16% of the way up their gaps, and differ by 15% of the gap. Levels that aren't settled in r²SCAN+rVV10, HSE06 or DD-RSH-CAM are left out of this comparison, and the functionals may differ more on those. These results aren't independent: each hybrid starts from r²SCAN+rVV10's structures and spins and tries no other charge, and r²SCAN+rVV10 takes HSE06's band edges.", "Across a series of dopants between the atoms in this crystal, r²SCAN+rVV10, HSE06 and DD-RSH-CAM mostly agree on the trend of the levels that all three give as values. Among 8 dopants, 18 pairs of those levels have the same charges and lie at least 5% of the gap apart in some functional, and all three put 17 of these pairs in the same order. That leaves out any level that one of them doesn't settle, on which they may agree less. On whether a dopant can turn positive, negative, both or neither anywhere in the gap, they agree for 10 of the 11 whose stable charges all three give."]}, "run_times": {"this_property": ["Our DFT code, r²SCAN single point, 2 runs (6 atoms): 4 s (363 k-points) and 6 s (98 k-points) on 4 vCPUs.", "Our DFT code, r²SCAN single point with band energies, 3 runs (6 atoms): from 4 s (98 k-points, bands at 27 k-points) to 15 s (243 k-points, bands at 4 k-points) on 4 vCPUs, summing to 28 s.", "Our DFT code, HSE06 single point with band energies (6 atoms, 128 k-points, bands at 3 k-points): 21 s on 16 vCPUs (AMD EPYC).", "Our DFT code, r²SCAN DFPT Γ-point phonons, permittivity and Born charges with their ground state (6 atoms, 128 k-points, further k-points of its own for the field's response): 44 s on 4 vCPUs (AMD EPYC 9R45).", "pydefect, finite-size charge corrections, 53 runs: 1 to 3 s each on 4 vCPUs, summing to 2.0 min.", "Its runs, timed or not, include those on the perfect crystal, and any on an element, but not those behind its hull of competing phases."]}}